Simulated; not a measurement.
{"series": "Binding of C₃H₅NO₂S²⁻, to give M(III) with 1 × L-cysteinate, at a net charge of +1", "what_changes": "the element M", "about": "These values are gathered from the members' own records, and the series may have further members that aren't given here. A pair of members is compared in the methods that have both. The methods disagree on it if two put it in opposite orders, each by more than any stated margin, and it's otherwise too close to tell if one is within that margin. Signs are counted likewise. A percentage is null where the mean size is within the margin. Agreement between methods doesn't show that they're right.", "quantities": [{"quantity": "log₁₀ K of binding, with 12 outer waters", "methods_and_checks": ["Single points in def2-TZVPD and SMD water, with any CCSD(T) in a local approximation (DLPNO) and near its basis limit, on B3LYP-D4's structures and vibrations of the lowest forms that a learned potential proposed, at 25 °C. Any CCSD(T) has ωB97M-V's outer waters. All methods share their arrangements, which scatter by about 6 kJ/mol a solute, so small differences between members may be chance. Against 553 binding constants that were measured, or follow from measured constants, ωB97M-V's values with 12 outer waters were 2.5 powers of ten off on average (50% of their mean size), with a mean error of +1.8. The other methods' average misses were: PBE0-D3(BJ) 3.3, r²SCAN-D4 2.9, CCSD(T) 2.5 (on 131). Between like-charged cases that differ only in the ion or the ligand, the 2741 changes were off by 67% of their measured mean size, and 92% of the 1754 of a power of ten or more had the right sign. Within one oxidation state, the 2708 changes were off by 67% of their measured mean size, and 92% of the 1736 of a power of ten or more had the right sign. The check of ωB97M-V, whose marks were 2 powers of ten, 50% and 85%, was missed."], "members": [{"member": "Fe", "note": "[Fe(H₂O)₆]³⁺ + C₃H₅NO₂S²⁻ ⇌ [Fe(C₃H₅NO₂S)(H₂O)₃]⁺ + 3 H₂O.", "ωB97M-V": 16.4, "PBE0-D3(BJ)": 19.7, "r²SCAN-D4": 18.8}, {"member": "Ga", "note": "[Ga(H₂O)₆]³⁺ + C₃H₅NO₂S²⁻ ⇌ [Ga(C₃H₅NO₂S)(H₂O)₃]⁺ + 3 H₂O.", "ωB97M-V": 16.1, "PBE0-D3(BJ)": 17.5, "r²SCAN-D4": 14.9, "CCSD(T)": 19.4}, {"member": "Ru", "note": "[Ru(H₂O)₆]³⁺ + C₃H₅NO₂S²⁻ ⇌ [Ru(C₃H₅NO₂S)(H₂O)₃]⁺ + 3 H₂O.", "ωB97M-V": 29.3, "PBE0-D3(BJ)": 32.3, "r²SCAN-D4": 32.1}, {"member": "In", "note": "[In(H₂O)₆]³⁺ + C₃H₅NO₂S²⁻ ⇌ [In(C₃H₅NO₂S)(H₂O)₄]⁺ + 2 H₂O.", "ωB97M-V": 19.1, "PBE0-D3(BJ)": 20.4, "r²SCAN-D4": 18.9, "CCSD(T)": 20.6}], "agreement": {"margin": 0.5, "all methods": {"on_each_member's_sign": {"agree": 4, "disagree": 0}, "on_each_pair's_order": {"agree": 4, "disagree": 0, "too_close_to_tell": 2}}, "PBE0-D3(BJ) against ωB97M-V": {"on_each_member's_sign": {"agree": 4, "disagree": 0}, "on_each_pair's_order": {"agree": 5, "disagree": 0, "too_close_to_tell": 1}, "mean_difference": 2.25, "mean_absolute_difference_as_percent_of_the_mean_size": 11.1, "mean_absolute_difference_in_changes_between_members_as_percent_of_their_mean_size": 18.0}, "r²SCAN-D4 against ωB97M-V": {"on_each_member's_sign": {"agree": 4, "disagree": 0}, "on_each_pair's_order": {"agree": 4, "disagree": 0, "too_close_to_tell": 2}, "mean_difference": 0.95, "mean_absolute_difference_as_percent_of_the_mean_size": 8.2, "mean_absolute_difference_in_changes_between_members_as_percent_of_their_mean_size": 34.5}, "CCSD(T) against ωB97M-V": {"on_each_member's_sign": {"agree": 2, "disagree": 0}, "on_each_pair's_order": {"agree": 1, "disagree": 0}, "mean_difference": 2.4, "mean_absolute_difference_as_percent_of_the_mean_size": 13.6, "mean_absolute_difference_in_changes_between_members_as_percent_of_their_mean_size": 60.0}}}, {"quantity": "log₁₀ K of binding, with no outer waters", "methods_and_checks": ["Single points in def2-TZVPD and SMD water, with any CCSD(T) in a local approximation (DLPNO) and near its basis limit, on B3LYP-D4's structures and vibrations of the lowest forms that a learned potential proposed, at 25 °C. Each species' form was chosen by ωB97M-V, allowing for outer waters, and so needn't be its lowest without them, or in another method. Against 553 binding constants that were measured, or follow from measured constants, ωB97M-V's values with no outer waters were 9.3 powers of ten off on average (185% of their mean size), with a mean error of +9.3. The other methods' average misses were: PBE0-D3(BJ) 10.0, r²SCAN-D4 10.1, LC-ωPBE-D3(BJ) 10.4, CCSD(T) 9.1 (on 188). Between like-charged cases that differ only in the ion or the ligand, the 2741 changes were off by 121% of their measured mean size, and 93% of the 1754 of a power of ten or more had the right sign. Within one oxidation state, the 2708 changes were off by 120% of their measured mean size, and 93% of the 1736 of a power of ten or more had the right sign. The check of ωB97M-V, whose marks were 2 powers of ten, 50% and 85%, was missed."], "members": [{"member": "Fe", "note": "[Fe(H₂O)₆]³⁺ + C₃H₅NO₂S²⁻ ⇌ [Fe(C₃H₅NO₂S)(H₂O)₃]⁺ + 3 H₂O.", "ωB97M-V": 44.6, "PBE0-D3(BJ)": 48.4, "r²SCAN-D4": 48.7, "LC-ωPBE-D3(BJ)": 49.6}, {"member": "Ga", "note": "[Ga(H₂O)₆]³⁺ + C₃H₅NO₂S²⁻ ⇌ [Ga(C₃H₅NO₂S)(H₂O)₃]⁺ + 3 H₂O.", "ωB97M-V": 41.2, "PBE0-D3(BJ)": 43.4, "r²SCAN-D4": 41.2, "LC-ωPBE-D3(BJ)": 44.8, "CCSD(T)": 44.5}, {"member": "Ru", "note": "[Ru(H₂O)₆]³⁺ + C₃H₅NO₂S²⁻ ⇌ [Ru(C₃H₅NO₂S)(H₂O)₃]⁺ + 3 H₂O.", "ωB97M-V": 60.3, "PBE0-D3(BJ)": 65.0, "r²SCAN-D4": 65.1, "LC-ωPBE-D3(BJ)": 62.9}, {"member": "In", "note": "[In(H₂O)₆]³⁺ + C₃H₅NO₂S²⁻ ⇌ [In(C₃H₅NO₂S)(H₂O)₄]⁺ + 2 H₂O.", "ωB97M-V": 37.9, "PBE0-D3(BJ)": 40.7, "r²SCAN-D4": 39.3, "LC-ωPBE-D3(BJ)": 40.3, "CCSD(T)": 39.4}], "agreement": {"margin": 0.5, "all methods": {"on_each_member's_sign": {"agree": 4, "disagree": 0}, "on_each_pair's_order": {"agree": 6, "disagree": 0}}, "PBE0-D3(BJ) against ωB97M-V": {"on_each_member's_sign": {"agree": 4, "disagree": 0}, "on_each_pair's_order": {"agree": 6, "disagree": 0}, "mean_difference": 3.38, "mean_absolute_difference_as_percent_of_the_mean_size": 7.3, "mean_absolute_difference_in_changes_between_members_as_percent_of_their_mean_size": 12.0}, "r²SCAN-D4 against ωB97M-V": {"on_each_member's_sign": {"agree": 4, "disagree": 0}, "on_each_pair's_order": {"agree": 6, "disagree": 0}, "mean_difference": 2.57, "mean_absolute_difference_as_percent_of_the_mean_size": 5.6, "mean_absolute_difference_in_changes_between_members_as_percent_of_their_mean_size": 24.2}, "LC-ωPBE-D3(BJ) against ωB97M-V": {"on_each_member's_sign": {"agree": 4, "disagree": 0}, "on_each_pair's_order": {"agree": 6, "disagree": 0}, "mean_difference": 3.4, "mean_absolute_difference_as_percent_of_the_mean_size": 7.4, "mean_absolute_difference_in_changes_between_members_as_percent_of_their_mean_size": 12.5}, "CCSD(T) against ωB97M-V": {"on_each_member's_sign": {"agree": 2, "disagree": 0}, "on_each_pair's_order": {"agree": 1, "disagree": 0}, "mean_difference": 2.4, "mean_absolute_difference_as_percent_of_the_mean_size": 6.1, "mean_absolute_difference_in_changes_between_members_as_percent_of_their_mean_size": 54.5}}}, {"quantity": "the product's shortest bond from the centre to that ligand, in Å", "methods_and_checks": ["B3LYP-D4 in C-PCM water, with no outer waters. Each species' form was chosen by ωB97M-V, allowing for outer waters, and so needn't be its lowest without them, or in another method."], "members": [{"member": "Fe", "note": "In [Fe(C₃H₅NO₂S)(H₂O)₃]⁺.", "B3LYP-D4": 2.053}, {"member": "Ga", "note": "In [Ga(C₃H₅NO₂S)(H₂O)₃]⁺.", "B3LYP-D4": 2.013}, {"member": "Ru", "note": "In [Ru(C₃H₅NO₂S)(H₂O)₃]⁺.", "B3LYP-D4": 2.042}, {"member": "In", "note": "In [In(C₃H₅NO₂S)(H₂O)₄]⁺.", "B3LYP-D4": 2.283}]}]}